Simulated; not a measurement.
{"formula": "KFeTiS3", "space_group": "Cmcm", "property": "relaxed structure and formation energy", "method": {"name": "r²SCAN", "program": "dft", "known_error": "On compounds other than oxides and halides in our tests, it missed measured formation enthalpies by 0.06 eV per atom and volumes by 1.6% on average. Its competing phases and elements may have used any of our builds. Put on one zero, their energies agreed within 0.13 meV per atom in nine of ten, but about one magnetic run in fifty ended in another state."}, "notes": ["A learned potential took the relaxation's first steps, and DFT finished it. No distortion of lower symmetry was looked for, except any that an order of spins or orbitals brings, so the crystal may be unstable against one.", "The hull is built from a list of measured and predicted phases of these elements, in the same method. Most of those were relaxed by a learned potential and then loosely by DFT, which in a few left the potential's cell as it was.", "In our tests the cohesive energies of 22 transition metals missed by 0.4 eV per atom on average, and a compound carries its elements' errors in proportion.", "A label such as S1 counts that element's sites, in the structure's order.", "Its gap is called direct or indirect in the zone of the magnetic cell, which is twice as large as the crystal's primitive cell and folds its bands.", "r²SCAN's large moments can open a gap in a chalcogenide or pnictide of Fe, Co or Ni that is really a metal, as FeSe is, though a real gap may also be over twice as wide.", "r²SCAN can choose the wrong magnetic order, or give one to a crystal that really has none.", "r²SCAN puts the magnetic metals Cr, Fe and Co too low in energy beside many of their compounds, so this crystal's energy above the hull may be too high."], "values": {"formation_energy_eV_per_atom": -1.314, "energy_above_hull_meV_per_atom": 3, "cohesive_energy_eV_per_atom": 4.49, "band_gap_eV": 0.16, "gap_is_direct": false, "least_direct_gap_eV": 0.18, "density_g_per_cm3": 3.23, "volume_Å3_per_atom": 20.51, "magnetic_order": "antiferromagnetic", "kind_of_order_is_decided_in_this_method": true, "net_moment_μB_per_formula_unit": 0.0, "dimensions_of_bonding": 3, "is_polar": false, "nearest_neighbours_Å": {"Fe–S": 2.25, "Ti–S": 2.5, "K–S": 3.15}, "neighbours": {"K": "8 S (2 at 3.15, 4 at 3.27 and 2 at 3.44 Å)", "Fe": "4 S (2 at 2.25 and 2 at 2.26 Å) and 4 Ti at 3.01 Å [FeS₄ tetrahedron, angles 106 to 113°]", "Ti": "6 S (4 at 2.50 and 2 at 2.56 Å) and 4 Fe at 3.01 Å [TiS₆ octahedron, angles 87 to 93°]", "S1": "2 Fe at 2.26 Å (106° apart), 2 Ti at 2.56 Å and 2 K at 3.15 Å", "S2": "1 Fe at 2.25 Å, 2 Ti at 2.50 Å and 3 K (2 at 3.27 and 1 at 3.44 Å)"}, "shortest_distances_of_other_pairs_Å": {"K–K": 3.62, "Fe–Fe": 3.62, "Ti–Ti": 3.62, "K–Fe": 3.7}, "lowest_mixture_of_other_formulas": [{"formula": "KTi2S4", "space_group": "Pmmn", "share_of_atoms": 0.583, "formation_energy_eV_per_atom": -1.649, "structure_is_by_analogy": true}, {"formula": "K2Fe3S4", "space_group": "P2/c", "share_of_atoms": 0.375, "formation_energy_eV_per_atom": -0.947, "structure_is_by_analogy": true}, {"formula": "Fe", "share_of_atoms": 0.042}], "energy_above_that_mixture_meV_per_atom": 3}, "structure": {"cell": {"a": 3.615, "b": 14.346, "c": 9.49}, "sites": [["K", "4c", 0, 0.2533, 0.25], ["Fe", "4c", 0, 0.5284, 0.25], ["Ti", "4a", 0, 0, 0], ["S", "4c", 0, 0.9335, 0.25], ["S", "8f", 0, 0.3847, 0.5532]], "relaxed_in": "r²SCAN", "before_relaxation": {"source": "a calculated one from the Alexandria database", "space_group": "Cmcm", "cell": {"a": 3.576, "b": 14.577, "c": 9.433}, "sites": [["K", "4c", 0, 0.2529, 0.25], ["Fe", "4c", 0, 0.5307, 0.25], ["Ti", "4a", 0, 0, 0], ["S", "4c", 0, 0.9337, 0.25], ["S", "8f", 0, 0.3852, 0.5517]]}}, "notes_on_the_results": {"notes": ["Through its 4 S, Fe shares edges with 4 Ti, and corners with 2 Fe (Fe–S–Fe 106°). Through its 6 S, Ti shares edges with 4 Fe and 2 Ti, and corners with 2 Ti (Ti–S–Ti 136°). That count leaves out K.", "The formation energy is relative to bcc K, ferromagnetic bcc Fe, ω-Ti (lower in r²SCAN than its usual form) and orthorhombic S₈.", "Another structure of this formula, one from OQMD in space group P2_1/m, lies 7 meV per atom above the crystal."]}, "run_times": {"relaxation_and_ground_state": ["The learned potential PET-OMat, first guess at the structure, which DFT may not use (12 atoms): 9 s on 4 vCPUs (AMD EPYC).", "r²SCAN single point (12 atoms, 40 k-points, spin-polarised): 42 s on 4 vCPUs (Intel Xeon).", "r²SCAN single point, 2 runs (spin-polarised, light settings): 24 s (12 atoms, 180 k-points) and 72 s (24 atoms, 96 k-points) on 16 vCPUs (Intel Xeon).", "r²SCAN relaxation, 2 runs (spin-polarised): 16 s (12 atoms, 180 k-points, 7 steps) and 46 s (24 atoms, 45 k-points, 5 steps) on 16 vCPUs.", "r²SCAN single point (12 atoms, 180 k-points, light settings): 19 s on 4 vCPUs (Intel Xeon).", "r²SCAN single point, 14 runs (spin-polarised): from 12 s (12 atoms, 180 k-points, light settings) to 1.7 min (48 atoms, 48 k-points, light settings) on 16 vCPUs, summing to 9.7 min.", "r²SCAN single point with band energies, 4 runs (24 atoms, 90 k-points, spin-polarised): from 20 s (bands at 10 k-points) to 79 s (bands at 112 k-points) on 16 vCPUs (Intel Xeon), summing to 3.1 min.", "Together these used 4.2 vCPU-hours."]}}